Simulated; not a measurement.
{"formula": "ZnBeSi2N4", "space_group": "I-4", "property": "point defect", "of": {"defect": "Li on Zn's site"}, "method": {"name": "r²SCAN supercell at one k-point, searched from several starting structures in PBEsol, corrected for its size, and set against HSE06's band edges", "program": "VASP 6.6.1, with our DFT code for the band edges and the permittivity, and pydefect 0.10.1 for the correction", "known_error": "Twenty-four acceptors' levels were 0.26 eV from measured ones on average, and mostly too deep, and localised holes were up to 0.8 eV too deep; formation energies were 0.5 eV off for Schottky and Frenkel pairs, nearly all in halides, and a like calculation of neutral oxygen vacancies was 0.8 eV off."}, "notes": ["Charges from +1 to −1 were calculated, in a supercell of 96 atoms whose images lie 9.9 Å apart. There, at one mean-value k-point, away from Γ, VASP relaxed eight defect structures with PBEsol, and then, with r²SCAN, the best at each charge that the defect held. A relaxation stops, often at its first step in the second functional, once it is predicted to gain under 4 meV more in the first or 8 meV in the second, and that gain is counted. One that runs out of steps may have up to 50 meV left. The size correction (after Kumagai and Oba) uses a static permittivity of 8.7 to 9.1 by axis.", "Aligned by the mean electrostatic potential, HSE06's valence-band top lies 0.75 eV below r²SCAN's, and its conduction-band bottom 0.01 eV below r²SCAN's, whose gap is 4.04 eV with the supercell's settings. Unless it is said below, a deep level stays put while those edges move, so its depth changes by that edge's shift.", "The remaining notes are on the crystal's structure and ground state.", "The gap in r²SCAN is typically 20 to 30% too narrow, by our tests."], "caution": "Some of these results are doubtful; see the notes after them.", "values": {"host_band_gap_eV": 4.79, "stable_charges": [0, -1], "further_charges_may_be_stable": true, "transition_levels": [{"charges": "0/-1", "above_valence_band_eV": 1.03, "below_conduction_band_eV": 3.76, "kind": "hole localised at the defect"}], "formation_energy_with_fermi_level_at_valence_band_top_eV": {"0": 2.38, "-1": 3.41}, "formation_energy_with_fermi_level_in_mid_gap_eV": 1.01, "growth_for_these_energies": {"favours_the_defect": "most", "chemical_potentials_from_elements_at_0_K_eV": {"Li": -1.23, "Zn": 0.0}, "in_equilibrium_with": ["the phases into which the crystal would decompose, in its place", "N₂ gas at 1000 K and 1 bar", "elemental Zn", "solid ZnSiN₂ from the Materials Project", "solid LiSi₂N₃ from the Materials Project"]}, "unpaired_electrons": {"0": 1, "-1": 0}, "capture_of_a_carrier": {"charge_before": 0, "captures": "electron", "zero_phonon_line_eV": 3.76, "relaxation_energy_eV": 0.79, "mean_phonon_energy_meV": 87, "huang_rhys_factor": 9.1, "classical_barrier_to_nonradiative_capture_eV": 2.77, "emission_peak_if_radiative_eV": 2.96, "emission_width_at_300_K_eV": 0.64}}, "structure": {"cell": {"a": 4.24, "c": 8.256}, "sites": [["Zn", "2a", 0, 0, 0], ["Be", "2c", 0, 0.5, 0.25], ["Si", "2b", 0, 0, 0.5], ["Si", "2d", 0, 0.5, 0.75], ["N", "8g", 0.219, 0.2311, 0.6336]], "relaxed_in": "r²SCAN", "starting_structure": "a calculated one from the Open Quantum Materials Database"}, "ground_state": {"method": "r²SCAN", "program": "our DFT code", "energy_above_hull_meV_per_atom": 51, "magnetic_order": "none"}, "notes_on_the_results": {"notes": ["At the level (0/−1) the hole is localised on a single N (one with 1 Be, 1 Li and 2 Si neighbours). Its energy is taken from the orbital that it empties, in the distorted cell with that orbital filled, since r²SCAN would spread it out, and moves with the valence-band top from r²SCAN to HSE06. It isn't known whether the defect can turn positive, since no starting structure put a second hole into the first one's distortion.", "At a charge of −1, it has 4 N at 1.97 Å, where Zn had 4 N at 1.98 Å. At a charge of 0 the defect has the localised hole. 57% of its orbital is on one N, with 15% on another N nearby. The first N's 2 bonds to Si, of 1.72 Å, lengthen by between 0.04 and 0.07 Å, its bond to Be, of 1.78 Å, lengthens by 0.07 Å, and its bond to Li, of 1.97 Å, lengthens by 0.20 Å.", "These energies put the crystal 51 meV per atom above its competing phases of other formulas, so it is taken as level with them, which narrows the chemical potentials' range or fixes them.", "At a charge of 0 the defect can capture an electron from the conduction-band bottom, which frees 3.76 eV. The atoms then move, by 1.0 amu^½ Å in mass-weighted distance, and give 0.79 eV to phonons, so the emission peaks at 2.96 eV. Of that relaxation, 0.20 eV is the correction for the cell's size, mostly for the ions' polarisation beyond it. The motion and its forces are only those within the cell. By the forces that set off that motion, the phonons' mean energy is 87 meV, and so the Huang–Rhys factor is 9.1. That makes the band 0.62 eV wide at half its height in the cold, and 0.64 eV at 300 K. The two states' parabolas cross 2.8 eV up, which is the classical barrier to capture without light. Any error in HSE06's gap passes into these energies. Stiff modes rule the phonons' mean energy, so the Huang–Rhys factor is a lower bound. In our tests in GaN, this method's emission peaks were 0.15 to 0.9 eV too low.", "Whether the perfect crystal traps a hole as deeply isn't known.", "N₂ is taken as no richer than at 1000 K and 1 bar, and all else is at 0 K. With the Fermi level less than 1.38 eV below the conduction-band bottom its energy is below zero, so it would form until it had pushed the Fermi level back. No growth is in equilibrium with so unstable a crystal. Its own atoms' chemical potentials are on average 0.05 eV higher than those that are used, and one element's may be many times that, which would shift the formation energies, but not the levels.", "Only the nearest neighbours are listed, so longer bonds may be left out. HSE06 often makes so wide a gap too narrow, by a few tenths of an eV or, in the widest, by over 2 eV, so levels may lie further from one edge or both than is given, and one just inside the true gap may be missed. The edges' error also passes into the formation energies of charged states, and of those with a shallow or localised carrier."]}, "run_times": {"this_property": ["Our DFT code, r²SCAN single point (8 atoms, 128 k-points): 6 s on 4 vCPUs (Intel Xeon Platinum 8259CL).", "Our DFT code, HSE06 single point with band energies (8 atoms, 75 k-points, bands at 3 k-points): 19 s on 16 vCPUs (AMD EPYC).", "Our DFT code, r²SCAN single point with band energies (8 atoms, 245 k-points, bands at 4 k-points): 7 s on 4 vCPUs (AMD EPYC).", "Our DFT code, r²SCAN DFPT Γ-point phonons, permittivity and Born charges with their ground state (8 atoms, 128 k-points, further k-points of its own for the field's response): 12 s on 16 vCPUs (AMD EPYC).", "pydefect, finite-size charge corrections, 10 runs: 2 to 3 s each on 4 vCPUs, summing to 25 s.", "Its runs, timed or not, include those on the perfect crystal, and any on an element, but not those behind its hull of competing phases."]}}